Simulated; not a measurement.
{"material": "V₂C on AlGaN₂(000-1)", "family": "contacts to nitride semiconductors", "design": {"semiconductor": "AlGaN2", "face": "(000-1)", "contact": "V2C"}, "name": "V₂C on AlGaN₂(000-1)", "semiconductor": "AlGaN2", "semiconductor_face": "(000-1)", "contact": "V2C", "contact_structure": "relaxed from COD 1533881", "contact_space_group": "Pbcn", "spin": "none, so any magnetic order is left out", "terminating_element": null, "segregated_element": null, "method": "Periodic cells of alternating semiconductor and contact, each with two interfaces and its own orientation of the contact, which takes the strain. The learned potential PET-MAD chose each cell's endings and arrangement. Our DFT code then relaxed all but the semiconductor's middle in r²SCAN (PAW, 480 eV). A barrier joins r²SCAN's Fermi level to the bulk's HSE06 band edges through the electrostatic potential in that middle, with spin–orbit coupling in the valence edge. It is the named face's, and the interface energy is the mean of that face's and the opposite one's. The interface energy is against the bulk semiconductor and the strained contact, whose strain energy is the learned potential's, at the chemical potentials given, which are in the middle of any range that is left free, and against the pure element for any added atoms. That with no reservoir has each cell at the potentials that favour it least, of those that the two crystals allow with the difference between the two mixed elements held as given. A relaxation has settled once its forces are under 0.12 eV/Å and the next step promises under 0.03 eV, or once they are under 0.35 eV/Å and two steps have gained under 0.03 eV.", "check_against_measurements": {"summary": "This method failed its comparison with measurements on such contacts. Against published electron barriers of 13 contacts on GaN and AlN, it was 1.16 eV off (root mean square), though studies of n-type and p-type layers differ by more than that among themselves. Within one study, the difference between two contacts was 1.00 eV off, which is worse than the 0.42 eV of predicting none. AlGaN₂, BN, most compounds and interface energies are unchecked. That comparison came before the search was made to favour stoichiometric faces, and a rerun of most of its cases was still worse than predicting none. The calculated gaps of GaN and AlN are 3.15 and 5.61 eV, against a measured 3.43 (Liu et al., MRS Proceedings) and 6.02 (Physical Review B 82, 075208, 2010). So these values are this method's, and aren't known to be a real contact's.", "properties": {}}, "notes": ["with one cell, the barrier is that of the arrangement found, and another search could give a different one", "across this face the ordered alloy is a stack of pure planes, and each face is tried with only three of its four endings, so which parent compound's layer the contact meets, and a surplus of up to a plane, needn't be a preference", "on this polar face the barrier is rough, as the potential's slope in the semiconductor's middle is followed in a straight line to the face", "every interface is clean and at 0 K; the search lets the outer 3 to 4 Å of each crystal mix, which for a reactive metal can take up most or all of the contact, as that may be only 11 Å thick", "the search is short and can miss the lowest arrangement, and the barriers have no image lowering or band bending", "the k-mesh is shifted to leave out the zone's centre, so states at a band's very edge aren't sampled; a negative barrier means that the Fermi level lies in the band, and its size is rough", "VASP supplied the band edges' small steps from the k-mesh to the true extrema, and the spin–orbit shift", "the two mixed elements' chemical potentials differ as the energies of formation of AlN and GaN do, or as nearly as the contact allows", "in choosing the cells, any more or less N than a stoichiometric face has was priced at whichever end of the semiconductor's range of chemical potentials favours it least", "AlGaN₂ is an ordered crystal, which stands for the alloy with equal parts", "the search could add or remove outer atoms, so the element that meets the contact needn't be the one that usually ends this face"], "electron_barrier_eV": 1.39, "hole_barrier_eV": 2.79, "hse06_band_gap_eV": 4.18, "interface_energy_J_per_m2": 1.33, "interface_energy_with_no_reservoir_J_per_m2": 2.22, "values_are": "means over the cells", "cells_without_a_result": 0, "barrier_standard_error_eV": 0.27, "barrier_standard_error_is": "from the 0.27 eV by which such a contact's cells usually scatter", "chemical_potentials_against_the_elements_eV": {"Al": -2.6, "Ga": -0.65, "N": -0.65, "V": -0.45, "C": -0.9}, "cells": [{"contact_face": "(001)", "contact_strains_percent": [4.6, -5.0], "area_angstrom2": 51.4, "formula": "C20Al24Ga25N53V47", "electron_barrier_eV": 1.39, "hole_barrier_eV": 2.79, "interface_energy_J_per_m2": 1.33, "rough_electron_barrier_at_the_opposite_face_eV": 0.96, "k_mesh": [6, 4, 1], "largest_force_eV_per_angstrom": 0.099, "relaxation_settled": true, "thickest_mixed_layer_angstrom": 0.5, "contact_atoms": 67, "contact_atoms_over_3.6_angstrom_from_the_semiconductors": 44, "structure_from_the_learned_potential": {"lattice_angstrom": [[4.718, 2.724, 0.0], [-4.718, 8.172, 0.0], [-2.181, -1.486, 36.145]], "species": ["V", "V", "V", "V", "V", "V", "V", "V", "C", "C", "C", "C", "V", "V", "V", "V", "V", "V", "V", "V", "N", "N", "N", "N", "N", "Ga", "V", "Ga", "Ga", "Ga", "N", "N", "N", "N", "N", "N", "Ga", "Ga", "Ga", "Al", "Al", "Al", "Al", "Al", "Al", "N", "N", "N", "N", "N", "N", "Ga", "Ga", "Ga", "Ga", "Ga", "Ga", "N", "N", "N", "N", "N", "N", "Al", "Al", "Al", "Al", "Al", "Al", "N", "N", "N", "N", "N", "N", "Ga", "Ga", "Ga", "Ga", "Ga", "Ga", "N", "N", "N", "N", "N", "N", "Al", "Al", "Al", "Al", "Al", "Al", "N", "N", "N", "N", "N", "N", "Ga", "Ga", "Ga", "Ga", "Ga", "Ga", "N", "N", "N", "N", "N", "N", "Al", "Al", "Al", "Al", "Al", "Al", "N", "N", "N", "N", "N", "N", "V", "V", "V", "V", "V", "V", "C", "C", "C", "C", "V", "V", "V", "V", "V", "V", "V", "V", "C", "C", "C", "C", "V", "V", "V", "V", "V", "V", "V", "V", "C", "C", "C", "C", "V", "V", "V", "V", "V", "V", "V", "V", "C", "C", "C", "C"], "cartesian_positions_angstrom": [[-3.6, 6.856, -14.322], [1.202, 4.043, -14.394], [-1.227, 8.194, -14.302], [-1.218, 2.752, -14.302], [-1.285, 5.526, -13.546], [1.152, 6.763, -13.523], [3.636, 2.762, -13.528], [1.236, 1.49, -13.487], [-0.636, 7.194, -12.67], [-4.027, 7.908, -12.653], [-1.833, 3.754, -12.648], [1.944, 3.228, -12.648], [0.096, 3.772, -12.232], [0.054, 8.876, -11.842], [-2.326, 7.49, -11.641], [2.429, 4.856, -11.45], [0.036, 6.195, -11.047], [-2.312, 4.823, -11.016], [0.08, 0.584, -10.942], [2.435, 2.21, -10.963], [-0.366, 9.758, -10.114], [-3.025, 8.808, -9.959], [1.608, 6.219, -9.99], [-1.589, 6.307, -9.992], [3.048, 3.792, -9.973], [-0.059, 3.2, -10.018], [-1.271, 8.248, -9.689], [1.564, 6.304, -8.03], [3.105, 3.68, -8.027], [-1.558, 6.232, -7.97], [-1.645, 2.706, -7.219], [-1.551, 8.148, -7.42], [1.57, 8.146, -7.332], [0.009, 5.45, -7.263], [4.699, 2.802, -7.281], [1.636, 2.7, -7.237], [1.529, 0.947, -7.942], [0.079, 9.198, -7.847], [-0.013, 3.589, -7.751], [1.575, 8.159, -5.385], [-1.568, 8.161, -5.42], [3.121, 5.44, -5.343], [0.005, 5.455, -5.36], [-0.006, 0.025, -5.361], [1.599, 2.715, -5.346], [-0.004, 9.081, -4.87], [-3.129, 9.062, -4.834], [1.563, 6.366, -4.805], [-1.58, 6.358, -4.847], [3.151, 3.631, -4.794], [0.002, 3.626, -4.83], [0.0, 9.08, -2.846], [-3.145, 9.08, -2.846], [1.573, 6.356, -2.846], [-1.573, 6.356, -2.846], [3.145, 3.632, -2.846], [0.0, 3.632, -2.846], [1.573, 8.172, -2.178], [-1.573, 8.172, -2.178], [3.145, 5.448, -2.178], [0.0, 5.448, -2.178], [0.0, 0.0, -2.178], [1.573, 2.724, -2.178], [1.573, 8.172, -0.286], [-1.573, 8.172, -0.286], [3.145, 5.448, -0.286], [0.0, 5.448, -0.286], [0.0, 0.0, -0.286], [1.573, 2.724, -0.286], [0.0, 9.08, 0.286], [-3.145, 9.08, 0.286], [1.573, 6.356, 0.286], [-1.573, 6.356, 0.286], [3.145, 3.632, 0.286], [0.0, 3.632, 0.286], [0.0, 9.08, 2.252], [-3.145, 9.08, 2.252], [1.573, 6.356, 2.252], [-1.573, 6.356, 2.252], [3.145, 3.632, 2.252], [0.0, 3.632, 2.252], [1.573, 8.172, 2.919], [-1.573, 8.172, 2.919], [3.145, 5.448, 2.919], [0.0, 5.448, 2.919], [0.0, 0.0, 2.919], [1.573, 2.724, 2.919], [1.574, 8.177, 4.807], [-1.568, 8.173, 4.805], [3.144, 5.449, 4.802], [-0.0, 5.449, 4.804], [0.004, -0.003, 4.806], [1.571, 2.722, 4.802], [0.001, 9.077, 5.407], [-3.141, 9.078, 5.394], [1.571, 6.359, 5.39], [-1.57, 6.359, 5.401], [3.144, 3.63, 5.38], [-0.003, 3.633, 5.393], [3.135, 3.626, 7.318], [1.568, 6.364, 7.334], [-3.133, 9.075, 7.343], [-0.009, 3.633, 7.342], [-1.565, 6.369, 7.353], [0.004, 9.077, 7.365], [3.127, 5.436, 8.003], [-0.004, 0.015, 8.006], [1.565, 2.722, 8.015], [0.006, 5.451, 8.034], [-3.126, 5.45, 8.039], [-1.57, 8.174, 8.072], [3.093, 5.405, 9.858], [-0.013, 0.039, 9.86], [1.538, 2.722, 9.88], [0.016, 5.445, 9.904], [-3.09, 5.467, 9.91], [-1.542, 8.186, 9.969], [0.056, 9.116, 10.442], [-0.055, 3.598, 10.427], [1.568, 0.923, 10.509], [3.098, 3.602, 10.496], [1.579, 6.373, 10.518], [-1.514, 6.368, 10.566], [0.363, 9.654, 12.266], [-0.591, 3.625, 12.281], [3.25, 3.129, 12.421], [1.351, 1.073, 12.446], [1.543, 6.582, 12.477], [-1.179, 5.991, 12.51], [-1.455, 9.307, 13.238], [0.641, 4.943, 13.22], [-2.978, 5.748, 13.257], [-0.349, 1.814, 13.241], [-2.334, 7.51, 14.149], [2.591, 4.809, 14.187], [0.087, 8.52, 14.365], [0.443, 3.279, 14.423], [0.114, 0.575, 14.892], [-2.2, 4.703, 14.939], [0.167, 5.956, 14.99], [2.53, 1.92, 15.018], [3.093, 3.668, 15.836], [0.759, 7.617, 15.955], [-2.867, 8.387, 15.874], [-0.442, 4.305, 15.905], [-3.422, 6.654, 16.751], [-1.026, 2.594, 16.778], [-1.094, 8.026, 16.764], [1.341, 4.008, 16.811], [3.724, 2.653, 17.5], [1.407, 6.724, 17.566], [1.38, 1.276, 17.508], [-0.97, 5.353, 17.537], [-0.389, 1.609, 18.41], [-2.75, 5.713, 18.416], [-1.579, 9.116, 18.395], [0.78, 5.027, 18.446], [-2.174, 7.427, 19.292], [0.179, 3.329, 19.306], [0.199, 8.764, 19.29], [2.563, 4.647, 19.301], [0.131, 0.568, 20.056], [-2.248, 4.672, 20.078], [2.506, 1.906, 20.053], [0.13, 5.995, 20.086], [3.086, 3.59, 20.952], [0.702, 7.744, 20.936], [-2.813, 8.403, 20.942], [-0.464, 4.306, 20.952]]}, "structure_relaxed_in_r2scan": {"lattice_angstrom": [[4.718, 2.724, 0.0], [-4.718, 8.172, 0.0], [-2.213, -1.556, 36.198]], "species": ["V", "V", "V", "V", "V", "V", "V", "V", "C", "C", "C", "C", "V", "V", "V", "V", "V", "V", "V", "V", "N", "N", "N", "N", "N", "Ga", "V", "Ga", "Ga", "Ga", "N", "N", "N", "N", "N", "N", "Ga", "Ga", "Ga", "Al", "Al", "Al", "Al", "Al", "Al", "N", "N", "N", "N", "N", "N", "Ga", "Ga", "Ga", "Ga", "Ga", "Ga", "N", "N", "N", "N", "N", "N", "Al", "Al", "Al", "Al", "Al", "Al", "N", "N", "N", "N", "N", "N", "Ga", "Ga", "Ga", "Ga", "Ga", "Ga", "N", "N", "N", "N", "N", "N", "Al", "Al", "Al", "Al", "Al", "Al", "N", "N", "N", "N", "N", "N", "Ga", "Ga", "Ga", "Ga", "Ga", "Ga", "N", "N", "N", "N", "N", "N", "Al", "Al", "Al", "Al", "Al", "Al", "N", "N", "N", "N", "N", "N", "V", "V", "V", "V", "V", "V", "C", "C", "C", "C", "V", "V", "V", "V", "V", "V", "V", "V", "C", "C", "C", "C", "V", "V", "V", "V", "V", "V", "V", "V", "C", "C", "C", "C", "V", "V", "V", "V", "V", "V", "V", "V", "C", "C", "C", "C"], "cartesian_positions_angstrom": [[-3.532, 6.931, -14.327], [1.274, 4.123, -14.424], [-1.166, 8.27, -14.349], [-1.167, 2.818, -14.36], [-1.24, 5.582, -13.594], [1.18, 6.85, -13.577], [3.674, 2.841, -13.57], [1.274, 1.559, -13.524], [-0.604, 7.237, -12.715], [-4.009, 8.006, -12.662], [-1.819, 3.81, -12.698], [1.974, 3.276, -12.683], [0.116, 3.809, -12.301], [0.051, 8.951, -11.886], [-2.297, 7.535, -11.712], [2.425, 4.919, -11.503], [0.057, 6.228, -11.089], [-2.308, 4.89, -11.075], [0.054, 0.661, -10.934], [2.402, 2.255, -10.987], [-0.361, 9.844, -10.22], [-3.03, 8.921, -9.938], [1.643, 6.269, -10.004], [-1.586, 6.374, -10.009], [3.029, 3.805, -9.997], [-0.036, 3.381, -10.077], [-1.233, 8.298, -9.749], [1.577, 6.298, -8.043], [3.1, 3.659, -8.035], [-1.564, 6.254, -7.982], [-1.633, 2.689, -7.222], [-1.594, 8.137, -7.37], [1.591, 8.123, -7.308], [0.009, 5.46, -7.262], [4.682, 2.763, -7.283], [1.616, 2.696, -7.236], [1.51, 0.932, -7.946], [0.074, 9.137, -7.869], [-0.019, 3.594, -7.807], [1.578, 8.151, -5.39], [-1.58, 8.156, -5.419], [3.124, 5.433, -5.359], [0.004, 5.452, -5.376], [-0.013, 0.01, -5.379], [1.589, 2.712, -5.361], [-0.006, 9.071, -4.845], [-3.141, 9.062, -4.816], [1.566, 6.356, -4.791], [-1.579, 6.352, -4.821], [3.147, 3.624, -4.783], [-0.0, 3.625, -4.814], [0.0, 9.08, -2.846], [-3.145, 9.08, -2.846], [1.573, 6.356, -2.846], [-1.573, 6.356, -2.846], [3.145, 3.632, -2.846], [0.0, 3.632, -2.846], [1.573, 8.172, -2.178], [-1.573, 8.172, -2.178], [3.145, 5.448, -2.178], [0.0, 5.448, -2.178], [0.0, 0.0, -2.178], [1.573, 2.724, -2.178], [1.573, 8.172, -0.286], [-1.573, 8.172, -0.286], [3.145, 5.448, -0.286], [0.0, 5.448, -0.286], [0.0, 0.0, -0.286], [1.573, 2.724, -0.286], [0.0, 9.08, 0.286], [-3.145, 9.08, 0.286], [1.573, 6.356, 0.286], [-1.573, 6.356, 0.286], [3.145, 3.632, 0.286], [0.0, 3.632, 0.286], [0.0, 9.08, 2.252], [-3.145, 9.08, 2.252], [1.573, 6.356, 2.252], [-1.573, 6.356, 2.252], [3.145, 3.632, 2.252], [0.0, 3.632, 2.252], [1.573, 8.172, 2.919], [-1.573, 8.172, 2.919], [3.145, 5.448, 2.919], [0.0, 5.448, 2.919], [0.0, 0.0, 2.919], [1.573, 2.724, 2.919], [1.573, 8.177, 4.815], [-1.568, 8.174, 4.814], [3.144, 5.449, 4.81], [-0.001, 5.45, 4.812], [0.003, -0.002, 4.816], [1.57, 2.722, 4.811], [0.002, 9.08, 5.399], [-3.141, 9.079, 5.389], [1.571, 6.359, 5.381], [-1.57, 6.36, 5.391], [3.144, 3.631, 5.373], [-0.002, 3.633, 5.384], [3.137, 3.624, 7.326], [1.568, 6.365, 7.338], [-3.132, 9.077, 7.354], [-0.008, 3.632, 7.347], [-1.562, 6.37, 7.355], [0.005, 9.081, 7.372], [3.13, 5.436, 7.983], [-0.003, 0.017, 7.994], [1.566, 2.725, 8.001], [0.007, 5.449, 8.013], [-3.126, 5.452, 8.015], [-1.566, 8.174, 8.05], [3.089, 5.409, 9.86], [-0.003, 0.048, 9.879], [1.535, 2.732, 9.894], [0.012, 5.435, 9.908], [-3.085, 5.465, 9.908], [-1.534, 8.19, 9.973], [0.066, 9.119, 10.421], [-0.064, 3.595, 10.425], [1.582, 0.935, 10.478], [3.097, 3.612, 10.484], [1.574, 6.37, 10.488], [-1.512, 6.37, 10.539], [0.368, 9.643, 12.265], [-0.637, 3.624, 12.309], [3.287, 3.108, 12.401], [1.319, 1.043, 12.432], [1.571, 6.59, 12.461], [-1.216, 5.946, 12.489], [-1.484, 9.3, 13.216], [0.603, 4.999, 13.236], [-3.0, 5.728, 13.29], [-0.356, 1.804, 13.266], [-2.297, 7.489, 14.138], [2.579, 4.81, 14.197], [0.072, 8.608, 14.398], [0.418, 3.29, 14.412], [0.15, 0.616, 14.921], [-2.203, 4.705, 14.954], [0.145, 5.989, 15.008], [2.545, 1.94, 15.01], [3.097, 3.672, 15.849], [0.764, 7.648, 15.966], [-2.836, 8.394, 15.866], [-0.433, 4.321, 15.92], [-3.408, 6.67, 16.775], [-1.028, 2.601, 16.79], [-1.082, 8.04, 16.777], [1.351, 3.99, 16.826], [3.73, 2.64, 17.503], [1.397, 6.715, 17.564], [1.372, 1.272, 17.515], [-0.975, 5.343, 17.552], [-0.404, 1.595, 18.423], [-2.765, 5.7, 18.431], [-1.59, 9.104, 18.413], [0.766, 5.015, 18.453], [-2.164, 7.411, 19.313], [0.171, 3.31, 19.33], [0.192, 8.768, 19.315], [2.55, 4.653, 19.318], [0.149, 0.556, 20.066], [-2.233, 4.66, 20.079], [2.507, 1.917, 20.062], [0.138, 6.002, 20.082], [3.116, 3.599, 20.969], [0.726, 7.738, 20.946], [-2.776, 8.414, 20.962], [-0.45, 4.323, 20.964]]}}], "notes_on_the_results": {"notes": ["the search could add or remove atoms at the chemical potentials given, as if from a reservoir, and the interface energy includes what that gained; had the two crystals been their only source, with pure elements left over or the alloy's proportions shifted, the same cells would give 2.22 J/m², or less if those elements reacted in turn"]}, "run_times": ["structure search with the learned potential PET-MAD, 3 runs (109 to 181 atoms): 696 to 1,089 s each on 16 vCPUs (AMD EPYC).", "r²SCAN relaxation in our DFT code (169 atoms): 404 s on 16 vCPUs (Intel Xeon).", "r²SCAN single point in our DFT code (169 atoms): 2,988 s on 16 vCPUs (Intel Xeon)."]}